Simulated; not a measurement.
{"formula": "Ca2YbSb2", "space_group": "P-3m1", "property": "relaxed structure and formation energy", "method": {"name": "r²SCAN+rVV10", "program": "our DFT code", "known_error": "On compounds with a large volume per atom in our tests, it missed measured formation enthalpies by 0.06 eV per atom and volumes by 1.7% on average. Its competing phases and elements may have used any of our builds. Put on one zero, their energies agreed within 0.13 meV per atom in nine of ten, but about one magnetic run in fifty ended in another state."}, "notes": ["A learned potential took the relaxation's first steps, and DFT finished it. No distortion of lower symmetry was looked for, except any that an order of spins or orbitals brings, so the crystal may be unstable against one.", "The hull is built from a list of measured and predicted phases of these elements, in the same method. Most of those were relaxed by a learned potential and then loosely by DFT, which in a few left the potential's cell as it was.", "The formation energy is relative to fcc Ca, fcc Yb and rhombohedral Sb.", "Our list of phases has no other structure of this formula, so none was compared.", "r²SCAN binds trivalent Yb too weakly, by about 0.6 eV for each Yb atom beyond its usual error, and divalent YbCl₂ by 0.4, in our tests against measurement.", "With spin–orbit coupling a gap in r²SCAN+rVV10 is usually too narrow, so it needn't be nearer the real one than the gap without."], "caution": "Some of these results are doubtful; see the notes after them.", "structure": {"cell": {"a": 5.091, "c": 7.269}, "sites": [["Ca", "2d", "1/3", "2/3", 0.3362], ["Yb", "1a", 0, 0, 0], ["Sb", "2d", "1/3", "2/3", 0.7833]], "relaxed_in": "r²SCAN+rVV10", "before_relaxation": {"source": "a guess, made by putting other elements into another crystal's structure, and relaxing or resizing it with learned potentials", "space_group": "P-3m1", "cell": {"a": 5.001, "c": 7.7}, "sites": [["Ca", "2d", "1/3", "2/3", 0.3455], ["Yb", "1a", 0, 0, 0], ["Sb", "2d", "1/3", "2/3", 0.7847]]}}, "values": {"formation_energy_eV_per_atom": -1.143, "energy_above_hull_meV_per_atom": 87, "cohesive_energy_eV_per_atom": 3.6, "band_gap_eV": 0.12, "gap_is_direct": false, "least_direct_gap_eV": 0.25, "density_g_per_cm3": 5.06, "volume_Å3_per_atom": 32.63, "magnetic_order": "none", "formation_energy_with_spin_orbit_eV_per_atom": -1.128, "band_gap_with_spin_orbit_eV": 0.0, "states_at_fermi_level_with_spin_orbit_per_eV_per_atom": null, "dimensions_of_bonding": 3, "is_polar": false, "nearest_neighbours_Å": {"Ca–Sb": 3.06, "Yb–Sb": 3.33}, "neighbours": {"Ca": "4 Sb (3 at 3.06 and 1 at 3.25 Å), 3 Ca at 3.78 Å and 3 Yb at 3.82 Å", "Yb": "6 Sb at 3.33 Å and 6 Ca at 3.82 Å", "Sb": "4 Ca (3 at 3.06 and 1 at 3.25 Å) and 3 Yb at 3.33 Å"}, "lowest_mixture_of_other_formulas": [{"formula": "Ca5Sb3", "space_group": "Pnma", "share_of_atoms": 0.533, "formation_energy_eV_per_atom": -1.196, "structure_is_from": "the Materials Project"}, {"formula": "CaYb3Sb3", "space_group": "Cc", "share_of_atoms": 0.467, "formation_energy_eV_per_atom": -1.271, "structure_is_by_analogy": true}], "energy_above_that_mixture_meV_per_atom": 87}, "notes_on_the_results": {"notes": ["The values with spin–orbit coupling rest on a further run, with no atom moved. All the others leave it out. In our tests on six compounds, our DFT code and VASP differed by 0.01 eV per atom on average in the coupling's effect on the formation energy. The states vary steeply with energy near the Fermi level, so their average can be far from the density at that level itself.", "With a gap as narrow as this crystal's, r²SCAN+rVV10 can put the wrong valley lowest, as it does in Ge.", "No moments survive from a start with parallel spins.", "The band gap is indirect, from Γ to M. The least direct gap lies at M. r²SCAN puts ytterbium's filled 4f states too high, so the real gap may be much wider than r²SCAN's.", "With spin–orbit coupling it has no gap, as the valence and conduction bands overlap by at least 0.06 eV."]}, "run_times": {"relaxation_and_ground_state": ["The learned potential PET-MAD, first guess at the structure, which DFT may not use (5 atoms): 14 s on 4 vCPUs (Intel Xeon).", "Our DFT code, r²SCAN+rVV10 single point, 5 runs (5 atoms): from 8 s (100 k-points, light settings) to 12 s (100 k-points) on 4 vCPUs (Intel Xeon), summing to 56 s.", "Our DFT code, r²SCAN+rVV10 relaxation (5 atoms, 144 k-points, 7 steps): 24 s on 4 vCPUs (Intel Xeon).", "Our DFT code, r²SCAN+rVV10 single point with band energies, 2 runs (5 atoms, 144 k-points): 12 s (bands at 9 k-points) and 24 s (bands at 98 k-points) on 4 vCPUs (Intel Xeon).", "Our DFT code, r²SCAN+rVV10+SOC single point with band energies (5 atoms, 100 k-points, bands at 10 k-points): 25 s on 4 vCPUs (Intel Xeon).", "Our DFT code, r²SCAN+rVV10+SOC single point with density of states (5 atoms, 144 k-points, 1,152-point k-mesh for the density of states): 8 s on 16 vCPUs (AMD EPYC).", "Together these used 12 vCPU-minutes."]}}